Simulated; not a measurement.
{"formula": "YCuO2", "space_group": "P6_3/mmc", "property": "point defect", "of": {"defect": "Zr on Y's site"}, "method": {"name": "HSE06 supercell at one k-point, with the atoms held where r²SCAN left them after a search in PBEsol, and corrected for its size", "program": "VASP 6.6.1, with our DFT code for the band gap and the permittivities, and pydefect 0.10.1 for the correction", "known_error": "Twenty donors' levels were 0.13 eV from measured ones on average, but the eight deeper than 0.1 eV were 0.3 off and the worst 1.2."}, "notes": ["Charges from +1 to −1 were calculated, in a supercell of 72 atoms whose images lie 10.6 Å apart. There, at one mean-value k-point, away from Γ, VASP relaxed eight defect structures with PBEsol, and then, with r²SCAN, the best at each charge that the defect held. A relaxation stops, often at its first step in the second functional, once it is predicted to gain under 4 meV more in the first or 8 meV in the second, and that gain is counted. One that runs out of steps may have up to 50 meV left. The size correction (after Kumagai and Oba) uses a static permittivity of 7.7 to 11.6 by axis.", "Where Zr has a partly filled d or f shell, its levels are less sure, since its structures and spins are r²SCAN's, and a hybrid too can misplace such a shell.", "Only the nearest neighbours are listed, so longer bonds may be left out.", "The remaining notes are on the crystal's structure and ground state.", "r²SCAN binds monovalent Cu in oxides too weakly against divalent Cu and the metal, by about 0.1 eV for each Cu atom in our test against measurement. So it makes Cu₂O unstable against CuO and Cu, though the real one is stable.", "r²SCAN puts Cu's and Ag's filled d levels too high, so such a compound's gap is typically 0.8 to 1.5 eV too narrow, and can close."], "caution": "Some of these results are doubtful; see the notes after them.", "values": {"host_band_gap_eV": 3.95, "stable_charges": [1, -1], "transition_levels": [{"charges": "+1/-1", "above_valence_band_eV": 2.92, "below_conduction_band_eV": 1.03}]}, "structure": {"cell": {"a": 3.533, "c": 11.329}, "sites": [["Y", "2a", 0, 0, 0], ["Cu", "2c", "1/3", "2/3", 0.25], ["O", "4f", "1/3", "2/3", 0.0904]], "relaxed_in": "r²SCAN", "starting_structure": "a calculated one from the Materials Project"}, "ground_state": {"method": "r²SCAN", "program": "our DFT code", "energy_above_hull_meV_per_atom": 20, "magnetic_order": "none"}, "notes_on_the_results": {"notes": ["VASP then ran HSE06 on three of the defect's structures and on the perfect cell, with the atoms held. Those are the states that were stable in r²SCAN or might become so, and the hybrid hasn't tested any other charge. The valence-band top is the perfect cell's highest level, moved by r²SCAN's step from its k-point to the true top, and the gap of 3.9 eV is HSE06's by our DFT code.", "As the Fermi level rises through the gap, the defect's charge goes from +1 to −1. (+1/−1) lies 2.92 eV above the valence-band top and 1.03 eV below the conduction-band bottom. It takes more than one electron at once (negative U), and there the charge 0 lies 0.27 eV higher.", "Counting from the valence-band top, the study from r²SCAN's energies, in the same gap, has (+1/−1) at 2.76 eV.", "At a charge of +1, it has 6 O at 2.14 Å, where Y had 6 O at 2.28 Å. At a charge of −1, it has 6 O at 2.14 to 2.29 Å, where Y had 6 O at 2.28 Å, and lies 0.3 Å off the site.", "HSE06 often makes so wide a gap too narrow, by a few tenths of an eV or, in the widest, by over 2 eV, so levels may lie further from one edge or both than is given, and one just inside the true gap may be missed."]}, "run_times": {"this_property": ["Our DFT code, r²SCAN single point (8 atoms, 98 k-points): 5 s on 4 vCPUs (Intel Xeon 6975P-C).", "Our DFT code, HSE06 single point with band energies (8 atoms, 98 k-points, bands at 2 k-points): 18 s on 16 vCPUs (AMD EPYC).", "Our DFT code, r²SCAN single point with band energies (8 atoms, 192 k-points, bands at 4 k-points): 6 s on 4 vCPUs (AMD EPYC).", "Our DFT code, r²SCAN DFPT Γ-point phonons, permittivity and Born charges with their ground state (8 atoms, 98 k-points, further k-points of its own for the field's response): 65 s on 4 vCPUs (Intel Xeon Platinum 8259CL).", "pydefect, finite-size charge corrections, 9 runs: 2 to 3 s each on 4 vCPUs (AMD EPYC), summing to 23 s.", "Its runs, timed or not, include those on the perfect crystal, and the semilocal search for the defect's structures."]}}